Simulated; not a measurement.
{"formula": "CsAgHfTe3", "space_group": "P2_1/m", "property": "self-trapping of a carrier as a small polaron", "of": {"carrier": "hole"}, "method": {"name": "r²SCAN+rVV10 supercell at one k-point, searched from several distortions in PBEsol, with the carrier's self-interaction avoided by taking its energy from an orbital of the distorted, neutral cell and its forces from a run with a twentieth of it", "program": "VASP 6.6.1, with our DFT code for the permittivities", "known_error": "In 34 cases in oxides and halides, of which only three were free holes, it agreed with measurement on whether a carrier traps itself."}, "notes": ["A starting distortion around a single atom was calculated for Te, and for no other element.", "Only a few of the crystal's bonds and sites were distorted, so a trap elsewhere isn't ruled out.", "The values leave out spin–orbit coupling.", "The remaining notes are on the crystal's structure and ground state.", "r²SCAN+rVV10 puts Cu's and Ag's filled d levels too high, so such a compound's gap is typically 0.6 to 1.1 eV too narrow, and can close.", "With spin–orbit coupling a gap in r²SCAN+rVV10 is usually too narrow, so it needn't be nearer the real one than the gap without."], "values": {"trapping_energy_eV": 0.0}, "structure": {"cell": {"a": 9.495, "b": 4.231, "c": 10.968, "beta": 113.51}, "sites": [["Cs", "2e", 0.2496, 0.25, 0.2774], ["Ag", "2e", 0.0723, 0.25, 0.6004], ["Hf", "2e", 0.6935, 0.25, 0.1632], ["Te", "2e", 0.1119, 0.25, 0.8663], ["Te", "2e", 0.5338, 0.25, 0.8705], ["Te", "2e", 0.7472, 0.25, 0.4348]], "relaxed_in": "r²SCAN+rVV10", "starting_structure": "a calculated one, made by putting other elements into a structure from the Materials Project or the Crystallography Open Database and relaxing it with the learned potential PET-OMat"}, "ground_state": {"method": "r²SCAN+rVV10", "program": "our DFT code", "energy_above_hull_meV_per_atom": 0, "magnetic_order": "none"}, "notes_on_the_results": {"notes": ["The supercell has 48 atoms, and its images lie 11.3 Å apart. In that cell, at one mean-value k-point, away from Γ, VASP relaxed five starting distortions with PBEsol, in which none bound the hole, and then the likeliest of them with r²SCAN+rVV10. In r²SCAN+rVV10, at that k-point, the undistorted cell's highest filled orbital is 64% on Te, 18% on Ag and 17% on Hf, counting only what lies within spheres about the atoms.", "No self-trapped hole was found. From the likeliest starting structure it spread too far to count as localised in both functionals, even when the forces that it exerts on the atoms were artificially increased. So the trapping energy is given as 0. A large polaron, wider than the cell, isn't ruled out."]}, "run_times": {"this_property": ["Our DFT code, r²SCAN single point (12 atoms, 24 k-points): 13 s on 4 vCPUs (Intel Xeon).", "Our DFT code, r²SCAN single point (12 atoms, 120 k-points): 12 s on 16 vCPUs (Intel Xeon).", "Our DFT code, r²SCAN single point with band energies (12 atoms, 60 k-points, bands at 118 k-points): 37 s on 16 vCPUs (Intel Xeon).", "Our DFT code, r²SCAN single point with band energies (12 atoms, 60 k-points, bands at 21 k-points): 41 s on 4 vCPUs (Intel Xeon).", "Our DFT code, r²SCAN DFPT permittivity and Born charges with their ground state (12 atoms, 30 k-points): 3.0 min on 16 vCPUs (AMD EPYC).", "Our DFT code, r²SCAN DFPT Γ-point phonons with their ground state (12 atoms, 30 k-points): 29 min on 16 vCPUs (Intel Xeon).", "pydefect, finite-size charge corrections, 2 runs: 2 to 4 s each on 4 vCPUs (Intel Xeon)."]}}